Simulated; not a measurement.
{"formula": "K2SrBe2Cl8", "space_group": "R-3m", "property": "refractive index and optical absorption", "method": {"name": "r²SCAN by independent particles, moved to HSE06's gap, without excitons, local fields, phonons or spin–orbit coupling", "program": "dft", "known_error": "In our tests on 54 crystals with direct gaps over 1.2 eV, it missed the refractive index measured below the gap by 3% on average, while Abbe numbers were about a quarter too high, and absorption near the edge was often only half the measured."}, "notes": ["The onsets rest on HSE06's gap, which is too narrow in such halides, and leave out excitons, which lower a real edge and so take back part of that error. In our tests on five, that gap lay from 1.5 eV under the measured edge of absorption to 0.3 above it.", "The remaining notes are on the crystal's structure and ground state.", "The gap of a halide in r²SCAN is typically 25 to 35% too narrow, by our tests."], "structure": {"cell": {"a": 6.676, "c": 24.791}, "sites": [["K", "6c", 0, 0, 0.2015], ["Sr", "3a", 0, 0, 0], ["Be", "6c", 0, 0, 0.4015], ["Cl", "6c", 0, 0, 0.3212], ["Cl", "18h", 0.1649, 0.8351, 0.5709]], "relaxed_in": "r²SCAN", "starting_structure": "a calculated one from the Open Quantum Materials Database"}, "values": {"refractive_index_at_long_wavelengths": 1.66, "electronic_permittivity": 2.77, "refractive_index_at_589_nm": 1.68, "refractive_index_at_589_nm_by_polarisation": {"across c": 1.68, "along c": 1.69}, "birefringence_at_long_wavelengths": 0.013, "birefringence_at_589_nm": 0.013, "abbe_number": 52, "onset_of_direct_absorption_at_1_per_μm_eV": 6.61, "onset_above_band_gap_eV": 0.14, "onset_of_direct_absorption_at_10_per_μm_eV": 7.68, "direct_absorption_at_589_nm_per_μm": 0, "efficiency_of_an_ideal_solar_cell_0.5_μm_thick_by_direct_absorption_percent": 0.0}, "ground_state": {"method": "r²SCAN", "program": "dft", "energy_above_hull_meV_per_atom": 19, "magnetic_order": "none"}, "notes_on_the_results": {"notes": ["Every transition is moved up by 0.71 eV, which makes the least direct gap 6.53 eV, as in HSE06. The band gap in HSE06 is 6.47 eV, and without phonons nothing is absorbed between the two.", "The transition across r²SCAN's least direct gap, at Γ, is forbidden or nearly so: its Kane energy 2|p|²/m is under 0.01 eV. The first transition at that point whose mean Kane energy is 1 eV or more lies 0.05 eV higher.", "Some polarisation reaches 1 per μm at 6.60 eV, and at 7.10 eV all of them do, a spread of 0.50 eV. By axis, it is first reached at 6.60 eV across c and 7.10 eV along c.", "Up to 14 eV, the mean ε₂, smoothed by 0.1 eV, has a peak of 4.8 at 11.3 eV."]}, "run_times": {"this_property": ["HSE06 single point with band energies (13 atoms, 25 k-points, bands at 3 k-points): 14 s on 16 vCPUs (Intel Xeon).", "r²SCAN single point with independent-particle optics (13 atoms, 108 k-points, 113 bands, k·p interpolation between the k-points): 54 s on 4 vCPUs (Intel Xeon).", "r²SCAN single point with independent-particle optics (13 atoms, 108 k-points, 1 k-point for the optics, 43 empty bands): 17 s on 4 vCPUs (Intel Xeon).", "Together these used 8.5 vCPU-minutes."]}}